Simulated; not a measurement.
{"formula": "FrIrTeO6", "space_group": "Imma", "property": "effective masses", "method": {"name": "r²SCAN without spin–orbit coupling or phonons, as the bare bands' conductivity masses, averaged over each edge's carriers at 300 K", "program": "The DFT code and BoltzTraP2 26.3.1", "known_error": "We have no test on magnets, whose masses depend strongly on the functional."}, "notes": ["A carrier's mass is the harmonic mean over directions.", "The distance to the next band is the least at one k-point, among the states within 0.1 eV of the edge.", "The masses are averaged over magnetic domains.", "Spin–orbit coupling on its heavy atoms can change the masses markedly.", "The moments are held in their order, which a real crystal may have lost at 300 K. Another order, even of nearly the same energy, can halve or double a heavy mass.", "The remaining notes are on the crystal's structure and ground state.", "Nearly all the compounds of Fr from which the hull is built are copies of like elements' compounds, so a missing competing phase is likelier than usual.", "The ground state's band edges weren't searched for again with spin–orbit coupling, so its gap with that may be too wide. The ground state's two gaps alone don't show whether spin–orbit coupling has inverted the bands.", "The magnetic orders were compared without spin–orbit coupling, which is strong on Ir, and can change which is lowest.", "r²SCAN can choose the wrong magnetic order, or give one to a crystal that really has none."], "caution": "Some of these results are doubtful; see the notes after them.", "values": {"electron_mass_mₑ": 1.0, "electron_masses_by_direction_mₑ": {"along a": 0.51, "along c": 1.8, "along b": 2.7}, "electron_density_of_states_mass_mₑ": 1.3, "effective_density_of_conduction_states_at_300_K_per_cm3": 3.6e+19, "distance_to_the_next_conduction_band_of_its_spin_eV": 0.04, "hole_mass_mₑ": 2.3, "hole_masses_by_direction_mₑ": {"along a": 1.4, "along b": 2.5, "along c": 5.6}, "hole_density_of_states_mass_mₑ": 3.8, "effective_density_of_valence_states_at_300_K_per_cm3": 1.8e+20, "distance_to_the_next_valence_band_of_its_spin_eV": 0.02}, "structure": {"cell": {"a": 7.15, "b": 7.293, "c": 10.173}, "sites": [["Fr", "4e", 0, 0.25, 0.6234], ["Ir", "4c", 0.25, 0.25, 0.25], ["Te", "4a", 0, 0, 0], ["O", "4e", 0, 0.25, 0.3149], ["O", "4e", 0, 0.25, 0.9315], ["O", "16j", 0.1964, 0.0505, 0.1244]], "relaxed_in": "r²SCAN", "starting_structure": "a guess, made by putting other elements into another crystal's structure, with its cell estimated from like compounds, by learned potentials and a fit to DFT's volumes"}, "ground_state": {"method": "r²SCAN", "program": "dft", "energy_above_hull_meV_per_atom": 0, "magnetic_order": "antiferromagnetic"}, "notes_on_the_results": {"notes": ["The gap of these bands, 0.16 eV, is well under HSE06's, 1.26, but HSE06 can overstate the gaps of such compounds, so either may be the nearer.", "The real crystal may be a metal, without these band edges.", "The magnetic cell is twice as large as the crystal's primitive cell. That folds the bands, so the next band can be the same one, brought from another wavevector.", "The remaining notes are on the crystal's structure and ground state.", "Without a U, the gap in r²SCAN of a compound with moments on an open d shell can be several times too narrow.", "By the formula's charges, its Ir has four 5d electrons, and in an octahedron spin–orbit coupling usually leaves such an ion with no moment (J = 0). So the real crystal may well have no moments on Ir, and no order of them. In our tests K₂OsBr₆ and Ba₂YIrO₆ kept their moments even with the coupling, though both are really non-magnetic (Warzanowski et al., doi:10.1103/PhysRevB.108.125120, 2023; and Hammerath et al., arXiv:1707.06027, 2017)."]}, "run_times": {"this_property": ["r²SCAN single point with band energies, 5 runs (36 atoms, 96 k-points, spin-polarised): from 1.7 min (bands at 32 k-points) to 7.8 min (bands at 262 k-points) on 16 vCPUs (Intel Xeon), summing to 30 min.", "BoltzTraP2, band interpolation and Boltzmann transport (36 atoms, 18 bands, 478 irreducible k-points): 5 s on 4 vCPUs (AMD EPYC).", "Together these used 7.9 vCPU-hours."]}}